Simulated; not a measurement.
{"material": "amorphous SiO₂/largely crystalline HfO₂ with an oxide layer of 50% Ge and 50% Ra", "family": "dipole layers between amorphous silica and largely crystalline hafnia", "design": {"dopant": "Ra", "codopant": "Ge", "share": 50}, "added_cations_1e14_per_cm2": {"Ge": 3.63, "Ra": 3.63}, "method": "Learned potentials made this structure. NEP89 quenched the two films, and PET-MAD relaxed them, and then, with every mass set to 25 u, melted the middle of the stack at 5000 K, held it at 3200 K for 4.5 ps, cooled it to 1400 K in 9 ps and then to 100 K, and relaxed it. r²SCAN at 500 eV (PAW, Γ point, dipole correction) then relaxed it for up to 12 steps, towards 0.12 eV/Å. Atoms tagged 0 stayed where the potentials put them, and those tagged 2 moved as one body. The undoped stacks' and crystalline oxides' values were calculated beforehand in the DFT code, with the same PAW files. A threshold shift is the vacuum step of a blank, which is the same stack with a layer of HfO₂, less this stack's.", "check_against_measurements": "This method missed its check: for six elements, differences between mean shifts were 0.32 V off, where 0.25 was allowed and predicting no change gives 0.44. That supports a large change's direction, and not its size. The other quantities are unchecked. No measured shift was compared for Ge. No measured shift was compared for Ra.", "limits": "There is no silicon channel, gate metal or fixed charge, and the layer was put at the interface by hand. The potentials have no explicit long-range electrostatics. PET-MAD's energies favour large dipoles more than r²SCAN's do, so it probably exaggerates differences between layers. The slab's free faces can set its gap. The melt's height is fixed by an assumed volume for each oxide, which the added thickness mostly repeats.", "note": "This is one small glass. Its step scatters from glass to glass by 0.6 to 1.2 V, depending on the layer, so only the mean of many is a prediction. A state's shares are as the DFT code divides it among the atoms, and another division would give other shares.", "zero_of_the_shifts": "The blank only adds HfO₂ to HfO₂, which should shift nothing, yet its vacuum step lies 0.26 ± 0.05 V from that of the stack with no layer, for an unknown cause. So the zero of these shifts is unsure by about that much, and those from the blank were mostly more negative than the measured ones.", "threshold_shift_of_all_cells_V": {"mean": -0.895, "standard_error": 0.082, "cells": 118, "mean_from_the_stack_with_no_layer": -0.644}, "r2SCAN": {"vacuum_step_hafnia_less_silica_eV": -0.376, "slab_gap_eV": 3.346, "highest_filled_state_shares": {"O": 0.92, "Si": 0.01, "Hf": 0.06, "Ra": 0.01, "Ge": 0.0}, "lowest_empty_state_shares": {"O": 0.61, "Si": 0.06, "Hf": 0.05, "Ra": 0.03, "Ge": 0.25}, "threshold_shift_V": -0.989, "largest_force_left_eV_per_angstrom": 0.073, "dopants": {"Ge": {"effective_coordination_number": 3.97, "oxygen_bond_angstrom": 1.748, "share_of_its_oxygens_on_Si": 0.31, "share_of_its_oxygens_on_Hf": 0.38}, "Ra": {"effective_coordination_number": 7.43, "oxygen_bond_angstrom": 2.849, "share_of_its_oxygens_on_Si": 0.27, "share_of_its_oxygens_on_Hf": 0.7}}, "Si_O_Si_bridges": 44, "oxygens_on_one_Si": 8, "O_O_bonds": 0}, "structure_from_the_learned_potentials": {"cell_angstrom": [10.5, 10.5, 30.0], "elements": "O O O O O Si Si O Si Si Si Si O O O O O O Si O O O Si O Si Si O Si Si O O O O O O Si O O O O Si O O O O Si Si Si O O O Si Si Si O O O O O O O Si O O O Si O O Si Si O O Hf O O O Hf Hf O O O O Hf O O Hf O O Hf O Hf O O O Hf O O O O O Hf Hf O O O O O O O Hf O O O O O O O Hf Hf Hf Hf O O O O O Hf O O Hf Hf O O Hf Hf O O Hf Hf O Hf Hf O O Ra O O Ge O O O O O Ra O O O Ge O O Ra Ge Ra Ge", "tags": "00011101110100101100001110110011101000110001010010101100001001111000111112211211212111211122221112222112222221121112112221112222221211211211122111111111111111111111", "positions_angstrom": [[0.65, 7.372, 8.872], [7.923, 1.244, 9.101], [8.606, 9.774, 6.088], [2.562, 2.229, 15.883], [2.896, 0.237, 11.25], [8.093, 6.547, 10.162], [7.054, 9.508, 6.53], [6.925, 6.013, 11.176], [7.968, 2.857, 9.472], [6.038, 4.635, 11.162], [3.577, 5.791, 7.463], [3.433, 9.805, 12.462], [9.646, 9.429, 8.395], [1.666, 3.479, 5.536], [8.889, 7.942, 10.377], [0.365, 2.667, 7.634], [0.356, 3.978, 12.193], [2.266, 5.925, 11.482], [6.63, 6.561, 7.266], [2.725, 1.775, 7.157], [2.504, 6.864, 6.864], [7.392, 6.573, 8.71], [3.272, 2.838, 14.574], [0.768, 1.527, 11.473], [6.128, 2.636, 13.479], [6.426, 0.661, 8.838], [5.876, 0.209, 10.312], [9.401, 4.35, 11.591], [10.016, 9.482, 6.827], [9.395, 3.806, 5.763], [8.999, 3.011, 10.734], [9.316, 5.498, 10.469], [4.999, 10.044, 12.712], [0.58, 0.2, 6.644], [5.858, 4.022, 12.66], [1.262, 1.297, 7.647], [8.175, 3.65, 8.076], [7.003, 2.709, 5.837], [7.502, 9.654, 12.437], [4.596, 5.034, 10.657], [0.353, 3.848, 6.487], [1.536, 0.612, 9.076], [5.041, 6.431, 7.554], [6.602, 1.588, 12.336], [3.737, 4.37, 6.717], [2.797, 6.954, 12.62], [5.783, 1.675, 6.146], [3.136, 2.977, 6.152], [8.556, 4.607, 12.973], [4.432, 2.27, 5.419], [2.667, 10.065, 13.85], [7.929, 3.869, 6.49], [3.03, 4.988, 10.408], [1.412, 0.275, 10.619], [6.676, 9.743, 8.103], [6.801, 7.912, 6.361], [5.627, 1.62, 7.78], [6.175, 0.134, 5.704], [4.232, 6.424, 13.187], [0.434, 5.36, 7.104], [0.163, 8.031, 6.411], [10.209, 8.511, 9.599], [0.547, 9.404, 10.682], [6.614, 3.525, 10.12], [3.162, 8.328, 11.868], [0.928, 6.899, 7.317], [2.892, 5.455, 8.894], [7.207, 5.324, 6.379], [6.276, 0.073, 11.889], [1.539, 2.918, 11.859], [2.455, 3.474, 10.66], [1.714, 7.24, 13.785], [9.692, 9.559, 17.124], [1.532, 0.133, 22.568], [10.276, 8.238, 24.578], [6.785, 6.732, 20.895], [8.42, 3.902, 17.555], [3.279, 1.55, 23.052], [6.733, 3.286, 17.283], [10.34, 7.15, 20.901], [6.78, 0.18, 24.523], [2.498, 7.534, 18.093], [10.277, 6.798, 23.055], [8.546, 5.397, 19.11], [5.02, 6.364, 18.563], [1.532, 0.545, 20.269], [5.027, 7.913, 22.765], [2.262, 9.253, 20.21], [1.721, 7.355, 19.966], [6.729, 1.374, 20.916], [5.028, 9.386, 24.153], [8.539, 5.384, 22.569], [3.278, 0.18, 24.524], [8.525, 7.91, 22.767], [1.093, 1.691, 17.19], [3.241, 1.475, 20.974], [6.352, 3.997, 20.475], [6.774, 8.239, 24.581], [5.028, 2.664, 22.761], [6.78, 5.429, 24.524], [5.028, 4.136, 24.152], [4.999, 2.399, 20.279], [10.015, 9.509, 13.349], [10.281, 5.429, 24.528], [3.278, 5.431, 24.526], [3.279, 8.24, 24.579], [8.539, 0.133, 22.569], [1.53, 5.383, 22.569], [10.28, 0.178, 24.526], [1.639, 3.949, 20.439], [8.35, 0.263, 18.04], [8.528, 2.662, 22.766], [3.384, 6.77, 20.909], [7.862, 9.255, 20.201], [10.218, 1.038, 20.908], [1.528, 7.911, 22.768], [4.872, 1.279, 18.779], [1.039, 9.069, 14.483], [3.277, 6.801, 23.054], [6.776, 6.8, 23.055], [1.528, 9.386, 24.154], [9.563, 8.002, 18.351], [10.317, 3.846, 21.119], [4.691, 2.16, 14.157], [5.033, 0.137, 22.568], [10.28, 2.989, 24.576], [8.529, 9.384, 24.154], [6.776, 2.99, 24.577], [1.531, 2.661, 22.764], [1.531, 4.135, 24.153], [8.426, 0.689, 20.014], [3.28, 2.989, 24.578], [0.625, 0.078, 18.383], [5.1, 5.6, 20.381], [6.777, 1.552, 23.053], [1.352, 5.424, 19.256], [4.96, 9.007, 17.527], [8.532, 4.135, 24.153], [8.605, 7.448, 19.977], [8.899, 5.116, 15.782], [8.446, 4.152, 20.688], [10.28, 1.548, 23.052], [5.029, 5.386, 22.567], [3.739, 4.05, 20.325], [5.114, 9.393, 20.167], [2.284, 2.729, 13.28], [0.474, 0.239, 15.806], [8.4, 8.96, 13.81], [7.223, 2.615, 14.609], [3.898, 6.796, 15.925], [0.233, 8.129, 15.988], [3.567, 4.395, 14.94], [8.6, 2.714, 19.304], [9.56, 1.861, 14.078], [6.344, 5.599, 14.939], [8.226, 9.664, 15.416], [8.344, 7.218, 13.74], [4.179, 7.502, 17.523], [10.108, 2.872, 16.777], [1.586, 2.404, 19.082], [6.013, 0.821, 16.529], [4.646, 5.773, 14.728], [1.086, 5.781, 16.497], [8.015, 5.621, 14.379]]}, "structure_after_r2SCAN": {"cell_angstrom": [10.5, 10.5, 30.0], "elements": "O O O O O Si Si O Si Si Si Si O O O O O O Si O O O Si O Si Si O Si Si O O O O O O Si O O O O Si O O O O Si Si Si O O O Si Si Si O O O O O O O Si O O O Si O O Si Si O O Hf O O O Hf Hf O O O O Hf O O Hf O O Hf O Hf O O O Hf O O O O O Hf Hf O O O O O O O Hf O O O O O O O Hf Hf Hf Hf O O O O O Hf O O Hf Hf O O Hf Hf O O Hf Hf O Hf Hf O O Ra O O Ge O O O O O Ra O O O Ge O O Ra Ge Ra Ge", "tags": "00011101110100101100001110110011101000110001010010101100001001111000111112211211212111211122221112222112222221121112112221112222221211211211122111111111111111111111", "positions_angstrom": [[0.65, 7.372, 8.872], [7.923, 1.244, 9.101], [8.606, 9.774, 6.088], [2.641, 2.083, 15.81], [2.939, 0.162, 11.187], [8.103, 6.516, 10.163], [7.054, 9.508, 6.53], [6.931, 5.983, 11.165], [8.01, 2.842, 9.466], [6.06, 4.597, 11.153], [3.577, 5.791, 7.463], [3.483, 9.72, 12.392], [9.646, 9.429, 8.395], [1.666, 3.479, 5.536], [8.899, 7.912, 10.367], [0.365, 2.667, 7.634], [0.409, 3.958, 12.163], [2.306, 5.852, 11.438], [6.63, 6.561, 7.266], [2.725, 1.775, 7.157], [2.504, 6.864, 6.864], [7.392, 6.573, 8.71], [3.343, 2.72, 14.52], [0.805, 1.483, 11.475], [6.175, 2.568, 13.446], [6.426, 0.661, 8.838], [5.87, 0.215, 10.296], [9.456, 4.301, 11.544], [10.016, 9.482, 6.827], [9.395, 3.806, 5.763], [9.111, 2.971, 10.652], [9.328, 5.464, 10.435], [5.038, 9.988, 12.663], [0.58, 0.2, 6.644], [5.838, 3.937, 12.614], [1.262, 1.297, 7.647], [8.175, 3.65, 8.076], [7.003, 2.709, 5.837], [7.518, 9.515, 12.314], [4.642, 4.963, 10.563], [0.353, 3.848, 6.487], [1.536, 0.612, 9.076], [5.041, 6.431, 7.554], [6.725, 1.49, 12.349], [3.737, 4.37, 6.717], [2.879, 6.885, 12.549], [5.783, 1.675, 6.146], [3.136, 2.977, 6.152], [8.551, 4.48, 12.88], [4.432, 2.27, 5.419], [2.677, 9.958, 13.748], [7.929, 3.869, 6.49], [3.07, 4.917, 10.38], [1.441, 0.242, 10.613], [6.676, 9.743, 8.103], [6.801, 7.912, 6.361], [5.627, 1.62, 7.78], [6.175, 0.134, 5.704], [4.308, 6.306, 13.072], [0.434, 5.36, 7.104], [0.163, 8.031, 6.411], [10.206, 8.502, 9.601], [0.571, 9.38, 10.66], [6.676, 3.486, 10.14], [3.265, 8.243, 11.772], [0.928, 6.899, 7.317], [2.892, 5.455, 8.894], [7.207, 5.324, 6.379], [6.321, 0.006, 11.856], [1.578, 2.879, 11.84], [2.494, 3.402, 10.617], [1.795, 7.151, 13.699], [9.707, 9.371, 16.994], [1.54, -0.085, 22.398], [10.284, 8.02, 24.408], [6.762, 6.555, 20.733], [8.462, 3.763, 17.403], [3.287, 1.332, 22.881], [6.774, 3.178, 17.186], [10.347, 6.957, 20.742], [6.788, -0.038, 24.352], [2.487, 7.32, 17.918], [10.285, 6.58, 22.884], [8.544, 5.2, 18.992], [5.03, 6.204, 18.403], [1.546, 0.336, 20.102], [5.035, 7.695, 22.594], [2.24, 9.038, 20.012], [1.718, 7.137, 19.781], [6.751, 1.178, 20.748], [5.036, 9.168, 23.982], [8.547, 5.166, 22.398], [3.286, -0.038, 24.354], [8.533, 7.692, 22.596], [1.114, 1.526, 17.038], [3.251, 1.251, 20.814], [6.362, 3.803, 20.316], [6.782, 8.021, 24.41], [5.036, 2.446, 22.59], [6.788, 5.211, 24.353], [5.036, 3.918, 23.981], [5.004, 2.197, 20.124], [10.042, 9.344, 13.199], [10.289, 5.211, 24.358], [3.286, 5.213, 24.356], [3.287, 8.022, 24.408], [8.547, -0.085, 22.398], [1.538, 5.165, 22.398], [10.288, -0.04, 24.356], [1.64, 3.757, 20.264], [8.349, 0.067, 17.877], [8.537, 2.444, 22.596], [3.382, 6.567, 20.732], [7.873, 9.053, 20.028], [10.229, 0.8, 20.744], [1.536, 7.693, 22.597], [4.866, 1.126, 18.615], [1.041, 8.962, 14.385], [3.285, 6.583, 22.883], [6.784, 6.582, 22.884], [1.537, 9.168, 23.983], [9.551, 7.818, 18.212], [10.336, 3.62, 20.993], [4.74, 2.03, 14.065], [5.041, -0.081, 22.397], [10.288, 2.771, 24.405], [8.537, 9.166, 23.983], [6.785, 2.772, 24.407], [1.539, 2.443, 22.594], [1.539, 3.917, 23.983], [8.434, 0.48, 19.848], [3.289, 2.771, 24.407], [0.632, -0.109, 18.207], [5.106, 5.395, 20.201], [6.786, 1.334, 22.882], [1.333, 5.205, 19.067], [4.934, 8.86, 17.362], [8.54, 3.917, 23.982], [8.605, 7.242, 19.828], [8.944, 5.034, 15.692], [8.459, 3.909, 20.525], [10.288, 1.33, 22.881], [5.038, 5.168, 22.396], [3.737, 3.849, 20.161], [5.117, 9.143, 20.038], [2.324, 2.677, 13.246], [0.489, 0.098, 15.643], [8.433, 8.801, 13.675], [7.266, 2.649, 14.564], [3.912, 6.716, 15.755], [0.213, 7.974, 15.822], [3.641, 4.276, 14.871], [8.649, 2.509, 19.141], [9.517, 1.668, 13.935], [6.389, 5.537, 14.866], [8.236, 9.524, 15.252], [8.369, 7.064, 13.565], [4.175, 7.351, 17.379], [10.152, 2.705, 16.594], [1.593, 2.202, 18.932], [6.022, 0.642, 16.401], [4.696, 5.665, 14.628], [1.171, 5.596, 16.265], [8.046, 5.498, 14.3]]}, "run_times": ["melt and quench of 2 cells with the learned potential PET-MAD, 64 runs (164 atoms): 2,034 to 4,594 s each on 4 vCPUs (AMD EPYC, Intel Xeon).", "r²SCAN relaxation, 128 runs (164 atoms): 271 to 3,019 s each on 16 vCPUs (AMD EPYC, Intel Xeon).", "HSE06 single point, 4 runs (164 atoms): 438 to 837 s each on 16 vCPUs (AMD EPYC, Intel Xeon)."]}